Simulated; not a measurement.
{"formula": "CdAl4Sb4S", "space_group": "R3m", "property": "point defect", "of": {"defect": "Cd vacancy"}, "method": {"name": "DD-RSH-CAM supercell at one k-point, with the atoms held where r²SCAN+rVV10 left them after a search in PBEsol, and corrected for its size", "program": "VASP 6.6.1, with our DFT code for the band gap and the permittivities, and pydefect 0.10.1 for the correction"}, "notes": ["Charges from +4 to −2 were calculated, in a supercell of 70 atoms whose images lie 11.4 Å apart. There, at one mean-value k-point, away from Γ, VASP relaxed 19 defect structures with PBEsol, and then, with r²SCAN+rVV10, the best at each charge that the defect held. A relaxation stops, often at its first step in the second functional, once it is predicted to gain under 4 meV more in the first or 8 meV in the second, and that gain is counted. One that runs out of steps may have up to 50 meV left. The size correction (after Kumagai and Oba) uses a static permittivity of 11.3.", "VASP then ran DD-RSH-CAM on four of the defect's structures and on the perfect cell, with the atoms held. Those are the states that were stable in r²SCAN or might become so, and the hybrid hasn't tested any other charge. The valence-band top is the perfect cell's highest level, moved by r²SCAN's step from its k-point to the true top, and the gap of 1.5 eV is DD-RSH-CAM's by our DFT code. These values leave out spin–orbit coupling, which narrows the ground state's gap by 0.20 eV. DD-RSH-CAM's share of exact exchange falls from 100% at short range to 11% at long range, which is the inverse of the crystal's electronic permittivity, and is half way between at 0.4 Å.", "At a charge of 0 or above, the vacancy's holes can bond the anions around it in many ways. So further starting structures brought those anions together, or moved one towards the empty site. The most promising new structures, if any, were also relaxed in r²SCAN+rVV10, and count where it finds them clearly lower. A still lower one isn't ruled out.", "The remaining notes are on the crystal's structure and ground state.", "Without spin–orbit coupling, a narrow gap in r²SCAN+rVV10 of a compound of Sb, Te, Hg or Tl can be too wide as well as too narrow.", "With spin–orbit coupling a gap in r²SCAN+rVV10 is usually too narrow, so it needn't be nearer the real one than the gap without."], "caution": "Some of these results are doubtful; see the notes after them.", "structure": {"cell": {"a": 4.325, "c": 52.529}, "sites": [["Cd", "3a", 0, 0, 0], ["Al", "3a", 0, 0, 0.1961], ["Al", "3a", 0, 0, 0.3936], ["Al", "3a", 0, 0, 0.5973], ["Al", "3a", 0, 0, 0.7948], ["Sb", "3a", 0, 0, 0.1452], ["Sb", "3a", 0, 0, 0.5465], ["Sb", "3a", 0, 0, 0.744], ["Sb", "3a", 0, 0, 0.9475], ["S", "3a", 0, 0, 0.3504]], "relaxed_in": "r²SCAN+rVV10", "starting_structure": "a calculated one, made by putting other elements into a structure from the Materials Project or the Crystallography Open Database and relaxing it with the learned potential PET-OMat"}, "values": {"host_band_gap_eV": 1.46, "stable_charges": null, "transition_levels": [{"charges": "0/-2", "above_valence_band_eV": null, "below_conduction_band_eV": null}]}, "ground_state": {"method": "r²SCAN+rVV10", "program": "our DFT code", "energy_above_hull_meV_per_atom": 16, "magnetic_order": "none"}, "notes_on_the_results": {"notes": ["A carrier is widely spread in the hybrid. In so small a cell its exchange with itself and the size correction then make its level too deep, so that isn't settled. In our tests such acceptors came out 0.15 to 0.35 eV deeper than measured.", "As the Fermi level rises through the gap, the defect's charge seems to go from 0 to −2. (0/−2) isn't settled, and came out 0.17 eV above the valence-band top and 1.28 eV below the conduction-band bottom. It takes more than one electron at once (negative U), and there the charge −1 lies 0.10 eV higher. No positive state was found to be stable in the gap.", "Counting from the valence-band top, the study from r²SCAN+rVV10's energies, in HSE06's gap of 1.3 eV, has (0/−1) not settled; (−1/−2) at 0.12 eV. That puts (−1/−2) 1.22 eV below HSE06's conduction-band bottom.", "At a charge of −2, its 3 nearest S (at first 2.65 Å away) move about 0.05 Å outwards, and its nearest Sb (at first 2.76 Å away) moves about 0.4 Å inwards. At a charge of 0, its 3 nearest S (at first 2.65 Å away) move about 0.05 Å outwards, and its nearest Sb (at first 2.76 Å away) moves about 0.5 Å inwards.", "At a charge of −1, DD-RSH-CAM leaves a force of 1.2 eV/Å, net of any in the perfect cell, on an atom of a localised state that misses being stable by 0.10 eV, so that state might gain up to some tenths of an eV by relaxing. At a charge of 0 a carrier has a wide orbital, which in so small a cell gains up to 0.16 eV too much by exchange with itself, so it may be bound that much less.", "These further numbers aren't settled. Another state at a charge of −1 isn't counted, since a carrier has a wide orbital, which in so small a cell gains too much by exchange with itself. If it is counted, then by DD-RSH-CAM's own states, at 0, −1 and −2, (0/−1) lies 0.03 eV above the valence-band top, and (−1/−2) lies 0.32 eV above the valence-band top. The energy of so spread a hole depends on the cell. At its one k-point, the perfect crystal's highest filled level lies 0.23 eV below the valence-band top, and the hole gains up to 0.16 eV by exchange with itself."], "on_the_method": {"known_error": "This sort of defect wasn't checked systematically, but donors' levels deeper than 0.1 eV were 0.4 eV from measured ones on average, and anion vacancies' 0.2 eV."}}, "run_times": {"this_property": ["Our DFT code, r²SCAN DFPT permittivity and Born charges with their ground state (10 atoms, 100 k-points, 200-point k-mesh for the density and further k-points of its own for the field's response): 58 s on 16 vCPUs (AMD EPYC).", "Our DFT code, RPA@r²SCAN dielectric matrix at one q-point with its ground state (10 atoms, 4 k-points, 1,183 empty bands, 150 eV screening cutoff): 23 s on 16 vCPUs (Intel Xeon).", "Our DFT code, DD-RSH-CAM single point (10 atoms, 64 k-points): 63 s on 16 vCPUs (Intel Xeon).", "Our DFT code, r²SCAN single point, 2 runs (10 atoms): 10 s (49 k-points) and 15 s (169 k-points) on 4 vCPUs (AMD EPYC).", "Our DFT code, r²SCAN single point with band energies, 2 runs (10 atoms, 49 k-points): 8 s (bands at 3 k-points) and 13 s (bands at 28 k-points) on 4 vCPUs (AMD EPYC).", "Our DFT code, HSE06 single point (10 atoms, 64 k-points): 55 s on 16 vCPUs (Intel Xeon).", "Our DFT code, r²SCAN single point with band energies (10 atoms, 100 k-points, bands at 4 k-points): 16 s on 4 vCPUs (Intel Xeon Platinum 8124M).", "Our DFT code, r²SCAN DFPT Γ-point phonons, permittivity and Born charges with their ground state (10 atoms, 100 k-points, 200-point k-mesh for the density and further k-points of its own for the field's response): 5.7 min on 4 vCPUs (Intel Xeon 6975P-C).", "pydefect, finite-size charge corrections, 25 runs: 1 to 4 s each on 4 vCPUs, summing to 57 s.", "Its runs, timed or not, include those on the perfect crystal, and the semilocal search for the defect's structures."]}}